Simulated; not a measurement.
{"film": "Rh", "face": "Rh(111)", "precursor": "[RhCl(CO)2]2", "co_reactants": ["chd"], "abbreviations": {"chd": "1,3-cyclohexadiene, C6H8", "C6H6": "benzene, C6H6"}, "about": "A calculated cycle of thermal atomic layer deposition (ALD), in growth on one face of the film itself, so it says nothing of nucleation on another material. Its values are calculated, and use a measurement only where they say so. The precursor and the process may never have been tried, and volatility wasn't calculated. * marks an adsorbed species, (g) a gas and (s) a solid. Formulas show which atoms are joined, and no multiple bonds.", "caveat": "In rev-vdW-DF2's tests of this slab with Cl, CO and an adatom, a finer k-mesh than the energies' moved an energy of adsorption by up to 0.01 eV (0.6%), a wider cell (where the site was the same) by 0.04 eV (2.1%), and more held layers by 0.06 eV (3.0%), where the percentages are of those energies' mean size. The clean slab has no moment in rev-vdW-DF2, but r²SCAN+rVV10 has a magnetic state that is 3 meV an atom lower, which isn't used.", "series": ["Thermal ALD on Rh(111) with chd, in which the metal's precursor changes", "Thermal ALD on Rh(111) from [RhCl(CO)2]2, in which the co-reactant changes", "Thermal ALD from [RhCl(CO)2]2 and chd, in which the film or its face changes"], "conditions": "[RhCl(CO)2]2 at 10 Pa for 2 s, then chd at 100 Pa for 10 s, each followed by 5 s in vacuum. Single RhCl(CO)2 units are in equilibrium with larger molecules, which are taken to land as such units with no barrier.", "method": {"slab": "The slab was cut from the crystal at rev-vdW-DF2's lattice (a = 3.811 Å), and is 6.6 Å thick, with its lowest 50% of atoms held.", "dft": "Plane-wave PAW DFT in our DFT code. Each adsorbed fragment and each step was calculated alone on a slab about 11 to 14 Å wide. Learned potentials proposed poses and paths, and rev-vdW-DF2 gave the structures and the adsorbates' harmonic vibrations. r²SCAN+rVV10, optB88-vdW and RPBE are single points on those. optB88-vdW is close kin to rev-vdW-DF2, so their agreement shows little. RPBE has no dispersion, and can leave a molecule unbound on those structures, which acts as a false barrier to its landing, so its kinetics means little for bulky precursors.", "network": "The steps were listed by rule: the loss of each ligand, the scissions of small fragments, chosen transfers of H and of ligands, and the ways to volatile products. A step outside that list may be faster. A metal complex or silane that any of our cycles doses is taken only in the pose in which it lands, even where a step makes it on the face. Some have a form that is lower by 0.2 to about 2 eV, so such a step can be far too slow. A larger ligand breaks down only by the one or two routes that a rough search with the learned potential PET-MAD found easiest, and takes H in one order. That choice matters: for one Ru precursor, adding other cycles' carbon fragments cut the growth 7 to 600 times, and the precursor's own deposition thousands of times.", "rates": "Harmonic transition-state theory, on the adsorbates' own modes less a saddle's lowest, with those under 50 cm⁻¹ raised to that, and ideal gases with their full entropy. There's no tunnelling, and equivalent paths count once. Diffusion and a molecule's landing in its adsorbed state are assumed to have no barrier. An atom joins or leaves a solid, with no barrier, as a bare adatom. On a flat face a lone one usually lies well above the solid, so the last ligand may leave more easily at a real step or island. A metal atom can also do so with one of the face's O, as at a kink, and in a further run with one halogen. Either can give etching, which may or may not be real. Where DFT's layers of a compound film's own elements, or of Al or Zn, gather into islands, atoms also pass straight between those and the solids, which can speed etching as well as growth, though a step's values are a lone adatom's. Other atoms first have to leave theirs.", "simulation": "Our own mean-field rate equations, with 15 sites a nm² and nothing fitted to measurements, ran from the clean face for up to 100 cycles. Residues can go on building up for thousands, so even a growth that isn't marked as still changing may later fall, or stop. By-products never return, one with a metal, Si or B but no C or H leaves no faster than its vapour pressure in that functional allows (where it isn't also a reactant, and the calculated solids and 100 Pa of O2 can make it up; RPBE's is often many powers of ten above the others', and can give false etching), and the face keeps its structure. In a cycle, residues stay on top and block the face, and a solid that their chemical potentials favour is only noted. The precursor was also run by itself, on the steps that all its cycles on this face share, and once more with its metal's carbides, nitrides, oxides and phosphides free to grow and one atomic layer of the film within reach. Any carbon of its own can also become graphite, with no barrier, in a third such run, and in no other. In those three its own O, and its N except on a nitride, are crowded as its other fragments are. No other solid has a surface of its own, so the model can miss the growth of an oxide that ends a real window. The cycles ended sooner only where they repeated exactly, or were very slow to integrate. Any others are marked as still changing if their deposit varied by over 5% plus 0.005 atoms a nm² in the last 30, unless they swing. A swing's mean can depend on the time steps. Bare foreign adatoms that are under 1e-20 a site name no solid, unless the face also holds islands of them, or bare carbon chains. A gas whose solids weren't calculated is assumed to have another halide's vapour pressure: RhCl3 takes RhI3's. In rev-vdW-DF2 at 300 °C, 37 pairs of one metal's like chlorides, bromides and iodides, of which at least one was under 100 Pa, differed by a mean 0.8 powers of ten (6% of the free energy of vaporisation), and Mo's and Rh's fluorides by up to 4.", "crowding": "A fragment's binding weakens as in DFT's layers of it, or of one with the same two or more atoms other than H, and steeply beyond the densest, which a small cell can make too sharp for a large ligand. Any other, and NH3, is raised by the layer's spreading pressure times its van der Waals footprint, and if it's volatile by at most its binding. Any attraction in DFT's layers is left out, unless single atoms gather into islands. A gas with a calculated vapour pressure counts as volatile above 1e-4 Pa, a sharp switch that can itself start or stop the growth. Only this cycle's own layers lend their curves, so another cycle on this face may crowd the same fragment differently. A molecule that may lie on top of the layer takes almost no room, so one that evaporates slowly can pile up past a layer. A metal complex's saddle is raised as its reactants are, and any other by the mean of its two sides. There are no hydrogen bonds between unlike species, so NH3 and H2O are hindered too much. In 5678 of our rev-vdW-DF2 calculations of a fragment or a saddle in a layer of another, made after this rule was chosen, the mean rise was 0.52 eV, and 0.80 eV by this rule, whose mean error was 0.50 eV (77% of the rises' mean size). 40% of those layers were of O, CO, Cl or F, and 75% on pure metals. A full layer can jam, since a step's products need their whole size in it, which can give a false lack of growth. Growth can be very sensitive to those sizes: making one residue 7% smaller cut one cycle's a hundredfold, and giving fragments that differ only in H their own sizes, in place of one, moved some onsets by over 200 K, in several functionals alike. The model also assumes that H crowds only H, that bare metal atoms crowd only each other, that a co-reactant's own O, N, halogen, Si, B, Al or Zn species crowd only each other (but for O beside a halide or oxide precursor), and that all the rest crowd each other. In DFT's layers those groups do crowd each other. The assumption stands in for a real layer's defects and for reactions on top of it, so the groups' amounts can add up to more than a real face holds. One further run has a single group. Where a layer was calculated in two cells, and its lone fragment binds more strongly in the wider one than in the narrower, that gain is left out, as is any smaller repulsion."}, "checks_against_measurements": ["This model missed our pass mark against published processes (70% of each outcome right, and temperatures within 50 K, better than guessing their median and 75% in order). So did an earlier version, whose cases guided its changes. It ran at its own doses, on flat faces, and is fitted to no case, but wasn't built blind to any. Growth counted, self-limited or not, at any temperature that the paper tried, unless one foreign solid stayed favoured. The figures are rev-vdW-DF2's. Its new cases are too few for a pass. Of 6 processes that grew the metal, it grew it in 3, but all of those are just old cases with one more dose. In 6 that grew an oxide or a nitride, it grew no metal, but nothing else either. For 7 precursors, its temperatures of decomposition were a mean 219 K from the published ones (42% of the absolute temperature; +162 K with its sign), or 120 K (23%; +40 K) if their carbon can become graphite, against 85 K for guessing their median. Many of the published ones are only upper bounds, and one is disputed. On the old cases, which are no test of the changes, it grew the metal in 19 of the 24 that did (RPBE in 4, and rev-vdW-DF2 in 2 if every adsorbate crowds every other), and wrongly in 3 of the 11 that didn't. It was off by 78 K (16%; +58 K) in 18 lowest reported temperatures of growth, against 47 K for guessing, and by 267 K (50%; +255 K) in 8 of decomposition, or 126 K (24%; +37 K) with graphite, against 86 K. Temperatures outside 50 to 650 °C count as those ends, and without graphite 9 of the 15 precursors didn't decompose below 650 °C. Most of the processes that grew the metal burn the ligands of Ru, Rh or Ir, and none confirms the model's growth from a chloride, or of a silicide or an aluminide.", "Against the tabulated enthalpies of 26 whole reactions of 12 precursors (halides, carbonyls and RuO₄), for each molecule of precursor, the mean absolute error was 1.57 eV (47% of the mean size) in rev-vdW-DF2, 1.59 (47%) in r²SCAN+rVV10, 1.94 (57%) in optB88-vdW and 1.76 (52%) in RPBE. Every one was too far uphill in every method, so the methods' spread doesn't show this error. VASP repeated three of them in all but RPBE, and was a further 0.05 to 0.36 eV uphill (2% to 13% of the error). In rev-vdW-DF2, 93 differences between them of over 0.3 eV (5.1 on average) were 15% off, and 95% had the right sign. So rev-vdW-DF2 missed our pass mark (0.5 eV and 15%). For 3 that burn two precursors' ligands, the mean absolute error was 5.53 eV (8.9% of the mean size) in rev-vdW-DF2, 4.46 (7.1%) in r²SCAN+rVV10, 5.67 (9.1%) in optB88-vdW and 4.88 (7.8%) in RPBE. So rev-vdW-DF2 missed our pass mark (the same).", "Against 15 barriers of small molecules on Ru, Rh, Ir and NiAl, derived from measurements (three are those of functionals that match molecular beams, one of them RPBE), the mean absolute error was 0.41 eV (46% of the mean size) in rev-vdW-DF2, 0.50 (55%) in r²SCAN+rVV10, 0.35 (39%) in optB88-vdW and 0.16 (18%) in RPBE. On average rev-vdW-DF2 put the 7 from the gas 0.56 eV (77%) too low, the 5 splittings on the surface 0.29 eV (31%) too low and the 3 recombinations 0.28 eV (22%) too high. In rev-vdW-DF2, 29 differences between them of over 0.2 eV (0.87 on average) were 58% off, and 86% had the right sign. So rev-vdW-DF2 missed our pass mark (0.2 eV and 25%, with differences under 50% off and 85% right in sign). RPBE met it. Trends between faces are barely tested. No measured case had a halogen, a precursor or a large ligand, or was on Mo or a silicide.", "Against 9 binding energies of H, O and small molecules on Ru, Rh and Ir, derived from measurements, the mean absolute error was 0.33 eV (29% of the mean size) in rev-vdW-DF2, 0.49 (43%) in r²SCAN+rVV10, 0.33 (29%) in optB88-vdW and 0.29 (25%) in RPBE. In rev-vdW-DF2, all of them were too strong. RPBE's error is mostly that of NH₃ and two alkanes, which it binds too weakly or not at all. In rev-vdW-DF2, 7 differences between them of over 0.2 eV (0.61 on average) were 25% off, and 100% had the right sign. So rev-vdW-DF2 missed our pass mark (0.2 eV and 25%, with differences under 50% off and 85% right in sign). Trends between faces are barely tested. No measured case had a halogen, a precursor or a large ligand, or was on Mo or a compound."], "this_network": {"fragments": 74, "steps": {"with a saddle": 96, "with no saddle on their lowest proposed path": 3, "with an estimated top": 2, "dropped, since a fragment of theirs falls apart by itself": 1}, "layers": 11}, "how_steps_are_given": "Each functional's list is the reaction energy and the barrier (electronic, in eV), and log10 of the rate constant per second at 200, 300 and 400 °C. All are for the bare face, and count from reactants that lie apart, so crowding changes them. A rate is the constant times each reactant's coverage, and a landing's is for one site at its dose's pressure. The bonds and the prefactor are rev-vdW-DF2's, and the prefactor goes with the electronic barrier at 300 °C. The lists of fastest steps rank only scissions, chosen transfers and desorption, and not additions or most other reverse steps, which may be faster.", "cycle": {"simulation": "rev-vdW-DF2's at 125 °C", "outcome": "self-limited growth", "its last cycle's balance for each Rh atom, to two figures, without traces but with side reactions, which an endless supply of gas can make huge": "0.5 [RhCl(CO)2]2(g) + 1.4e+07 chd(g) → Rh(s) + 62 cyclo[CH2CH2CH2CH2CHCH](g) + 1.4e+07 C6H6(g) + 2 CO(g) + 1.4e+07 H2(g) + HCl(g)", "route": "One closed route along that cycle's net flows, for one unit of Rh. Others run beside it, so its net reaction needn't be the balance.", "net": {"reaction": "1/2 [RhCl(CO)2]2(g) + 1/2 chd(g) → Rh(s) + 1/2 C6H6(g) + 2 CO(g) + HCl(g)", "electronic energy, and free energy at 200, 300 and 400 °C with each gas at 1 bar, in eV": {"rev-vdW-DF2": [1.57, -0.27, -0.6, -0.94], "r²SCAN+rVV10": [1.75, -0.08, -0.42, -0.76], "optB88-vdW": [1.58, -0.26, -0.59, -0.93], "RPBE": [1.57, -0.26, -0.6, -0.93]}, "agreement": "The functionals agree on the sign at 300 °C, where they differ by up to 0.18 eV, or 33% of its mean size.", "by_other_methods": {"about": "Enthalpy at 298 K, partly from measurement. The gases and the solid's free atoms are in each method, in Gaussians, with rev-vdW-DF2's vibrations. The atoms condense by their elements' measured enthalpies of sublimation (CRC Handbook, 2000), and a compound forms from its elements in rev-vdW-DF2. It has no spin–orbit coupling, whose lowering of a heavy atom would put deposition further downhill. No rate or simulation uses it. Against the tabulated enthalpies of 12 reductions of gaseous halides and oxides by H₂, the mean absolute error was 0.46 eV (20% of the mean size) in ωB97M-V, 0.55 (23%) in ωB97M(2) and 0.35 (15%) in CCSD(T). So ωB97M-V missed our pass mark (0.5 eV and 15%). On the 26 reactions by which the slabs' methods were checked, the mean absolute error was 0.72 eV (21% of the mean size) in ωB97M-V, 0.85 (25%) in ωB97M(2) and 0.32 (9.4%) in CCSD(T). On the 3 that burn ligands, the mean absolute error was 1.68 eV (2.7% of the mean size) in ωB97M-V, 1.68 (2.7%) in ωB97M(2) and 0.32 (2.1%) in CCSD(T) (on the 1 that gave a value). No scored case had Rh or Ir.", "enthalpy_at_25_°C_eV": {"ωB97M-V": 0.44, "ωB97M(2)": 1.03}}}, "doses": [{"dose": "[RhCl(CO)2]2", "sum": "1/2 [RhCl(CO)2]2(g) → Rh(s) + 2 CO(g) + Cl*", "steps": [{"step": "[RhCl(CO)2]2(g) → 2 RhCl(CO)2*", "times": "1/2", "rev-vdW-DF2": [-4.76, 0.0, 3.6, 3.6, 3.5], "r²SCAN+rVV10": [-5.65, 0.0, 3.6, 3.6, 3.5], "optB88-vdW": [-4.65, 0.0, 3.6, 3.6, 3.5], "RPBE": [-2.03, 0.0, 3.6, 3.5, 2.6]}, {"step": "RhCl(CO)2* → RhCl(CO)* + CO*", "rev-vdW-DF2": [-0.39, 0.29, 10.1, 10.6, 11.0], "r²SCAN+rVV10": [-0.37, 0.31, 9.8, 10.4, 10.8], "optB88-vdW": [-0.37, 0.27, 10.2, 10.7, 11.1], "RPBE": [-0.46, 0.26, 10.4, 10.9, 11.2], "bonds_at_the_saddle": "Rh–C 2.51 Å", "log10_prefactor": 13.1}, {"step": "RhCl(CO)* → RhCl* + CO*", "rev-vdW-DF2": [0.47, 0.49, 7.5, 8.4, 9.0], "r²SCAN+rVV10": [0.51, 0.51, 7.3, 8.2, 8.9], "optB88-vdW": [0.5, 0.53, 7.1, 8.1, 8.7], "RPBE": [0.54, 0.63, 6.1, 7.2, 8.0], "bonds_at_the_saddle": "Rh–O 2.75 Å", "log10_prefactor": 12.7}, {"step": "RhCl* → Rh* + Cl*", "rev-vdW-DF2": [-0.02, 0.23, 10.1, 10.5, 10.8], "r²SCAN+rVV10": [-0.03, 0.24, 10.0, 10.4, 10.8], "optB88-vdW": [0.03, 0.26, 9.7, 10.2, 10.6], "RPBE": [0.07, 0.32, 9.2, 9.7, 10.2], "bonds_at_the_saddle": "Rh–Cl 2.86 Å", "log10_prefactor": 12.5}, {"step": "CO* → CO(g)", "times": "2", "rev-vdW-DF2": [2.1, 2.1, -5.7, -1.9, 0.7], "r²SCAN+rVV10": [2.3, 2.3, -7.8, -3.7, -0.8], "optB88-vdW": [2.0, 2.0, -4.6, -1.0, 1.5], "RPBE": [1.58, 1.58, -0.2, 2.7, 4.6], "log10_prefactor": 16.6}, {"step": "Rh* → Rh(s)", "reaction_energy_eV": {"rev-vdW-DF2": -1.55, "r²SCAN+rVV10": -1.62, "optB88-vdW": -1.47, "RPBE": -1.36}}]}, {"dose": "chd", "sum": "1/2 chd(g) + Cl* → 1/2 C6H6(g) + HCl(g)", "steps": [{"step": "chd(g) → chd*", "times": "1/2", "rev-vdW-DF2": [-2.4, 0.0, 5.0, 4.9, 4.9], "r²SCAN+rVV10": [-2.81, 0.0, 5.0, 4.9, 4.9], "optB88-vdW": [-2.3, 0.0, 5.0, 4.9, 4.9], "RPBE": [-0.7, 0.0, 5.0, 4.9, 4.9]}, {"step": "chd* → cyclo[CH2CHCHCHCHCH]* + H*", "times": "1/2", "rev-vdW-DF2": [-0.62, 0.29, 10.2, 10.7, 11.1], "r²SCAN+rVV10": [-0.73, 0.28, 10.3, 10.8, 11.1], "optB88-vdW": [-0.52, 0.32, 9.9, 10.4, 10.8], "RPBE": [-0.45, 0.31, 10.0, 10.5, 10.9], "bonds_at_the_saddle": "C–H 1.14 Å", "log10_prefactor": 13.3}, {"step": "cyclo[CH2CHCHCHCHCH]* → C6H6* + H*", "times": "1/2", "rev-vdW-DF2": [-0.6, 0.34, 10.4, 10.8, 11.2], "r²SCAN+rVV10": [-0.66, 0.33, 10.4, 10.9, 11.2], "optB88-vdW": [-0.53, 0.43, 9.5, 10.1, 10.5], "RPBE": [-0.47, 0.44, 9.3, 10.0, 10.4], "bonds_at_the_saddle": "C–H 1.51 Å", "log10_prefactor": 13.8}, {"step": "C6H6* → C6H6(g)", "times": "1/2", "rev-vdW-DF2": [2.39, 2.39, -7.8, -3.4, -0.4], "r²SCAN+rVV10": [2.81, 2.81, -12.3, -7.1, -3.5], "optB88-vdW": [2.21, 2.21, -5.9, -1.8, 1.0], "RPBE": [0.61, 0.61, 11.1, 12.2, 13.0], "log10_prefactor": 17.6}, {"step": "Cl* + H* → HCl*", "note": "Its lowest proposed path had no saddle. Any further barrier is the height of a pose on that path over the lowest one.", "rev-vdW-DF2": [1.52, 1.52, -1.4, 1.6, 3.7], "r²SCAN+rVV10": [1.73, 1.73, -3.7, -0.3, 2.1], "optB88-vdW": [1.43, 1.44, -0.5, 2.4, 4.4], "RPBE": [1.29, 1.29, 1.1, 3.7, 5.5], "log10_prefactor": 15.0}, {"step": "HCl* → HCl(g)", "rev-vdW-DF2": [0.33, 0.33, 10.6, 11.1, 11.4], "r²SCAN+rVV10": [0.44, 0.44, 9.4, 10.0, 10.5], "optB88-vdW": [0.34, 0.34, 10.5, 10.9, 11.3], "RPBE": [-0.16, 0.0, 13.0, 13.1, 13.1], "log10_prefactor": 13.9}]}]}, "competing_reactions": {"fastest_steps_of_each_reactant_and_ligand": {"RhCl(CO)2*": [{"step": "RhCl(CO)2* → RhCl(CO)* + CO*", "values": "as above"}, {"step": "RhCl(CO)2* → Rh(CO)2* + Cl*", "rev-vdW-DF2": [-0.25, 0.23, 10.1, 10.5, 10.8], "r²SCAN+rVV10": [-0.31, 0.25, 9.9, 10.3, 10.7], "optB88-vdW": [-0.15, 0.24, 10.1, 10.5, 10.8], "RPBE": [-0.09, 0.19, 10.5, 10.9, 11.1], "bonds_at_the_saddle": "Rh–Cl 3.29 Å", "log10_prefactor": 12.6}, {"step": "RhCl(CO)2* + H* → Rh(CO)2* + HCl*", "note": "Its lowest proposed path only rose, with no saddle, so the barrier is a lower bound for that path.", "rev-vdW-DF2": [1.27, 0.7], "r²SCAN+rVV10": [1.42, 1.99, -5.5, -1.8, 0.8], "optB88-vdW": [1.28, 1.62, -1.6, 1.5, 3.6], "RPBE": [1.2, 1.36, 1.2, 3.8, 5.5], "log10_prefactor": 15.7}, {"step": "RhCl(CO)2* → RhCl(CO)2(g)", "rev-vdW-DF2": [3.58, 3.58, -19.3, -12.8, -8.3], "r²SCAN+rVV10": [4.14, 4.14, -25.3, -17.7, -12.5], "optB88-vdW": [3.53, 3.53, -18.9, -12.4, -8.0], "RPBE": [1.92, 1.92, -1.7, 1.7, 4.1], "log10_prefactor": 18.6}], "chd*": [{"step": "chd* → cyclo[CH2CHCHCHCHCH]* + H*", "values": "as above"}, {"step": "chd* → chd(g)", "rev-vdW-DF2": [2.4, 2.4, -7.2, -2.7, 0.4], "r²SCAN+rVV10": [2.81, 2.81, -11.5, -6.3, -2.7], "optB88-vdW": [2.3, 2.3, -6.1, -1.9, 1.1], "RPBE": [0.7, 0.7, 11.0, 12.2, 13.1], "log10_prefactor": 18.4}], "CO*": [{"step": "CO* → CO(g)", "values": "as above"}, {"step": "CO* → C* + O*", "rev-vdW-DF2": [0.96, 2.8, -16.9, -11.8, -8.2], "r²SCAN+rVV10": [0.79, 2.83, -17.2, -12.1, -8.4], "optB88-vdW": [1.0, 2.84, -17.4, -12.2, -8.5], "RPBE": [1.24, 3.04, -19.5, -13.9, -10.0], "bonds_at_the_saddle": "C–O 1.86 Å", "log10_prefactor": 12.8}]}, "the_precursor_alone": {"about": "One dose and purge of the precursor on the clean face at 400 °C, in rev-vdW-DF2's simulation.", "gases_given_off_less_taken_up_per_nm2": {"CO(g)": 460, "RhCl(CO)2(g)": -220, "Cl2(g)": 110, "[RhCl(CO)2]2(g)": -4.0, "Cl(g)": 0.0063}, "left_on_each_nm2": {"Cl*": 7.1}, "doubt": "For its gases to leave at 400 °C, the model's crowding has to weaken their binding: Cl2's by at least 2.1 eV. On a real face they may stay, or react in another way.", "one_of_its_routes": "RhCl(CO)2(g) → Rh(s) + 1/2 Cl2(g) + 2 CO(g)", "steps": [{"step": "RhCl(CO)2(g) → RhCl(CO)2*", "rev-vdW-DF2": [-3.58, 0.0, -1.6, 0.5, 2.0], "r²SCAN+rVV10": [-4.14, 0.0, -2.8, -0.5, 1.1], "optB88-vdW": [-3.53, 0.0, -1.8, 0.4, 1.8], "RPBE": [-1.92, 0.0, 1.5, 3.0, 3.6]}, {"step": "RhCl(CO)2* → RhCl(CO)* + CO*", "values": "as above"}, {"step": "RhCl(CO)* → RhCl* + CO*", "values": "as above"}, {"step": "RhCl* → Rh* + Cl*", "values": "as above"}, {"step": "CO* → CO(g)", "times": "2", "values": "as above"}, {"step": "2 Cl* → Cl2(g)", "times": "1/2", "note": "No minimum was found for Cl2*, whose pieces stand for it.", "rev-vdW-DF2": [4.38, 4.38, -30.0, -22.0, -16.4], "r²SCAN+rVV10": [5.01, 5.01, -36.7, -27.6, -21.2], "optB88-vdW": [4.31, 4.31, -29.2, -21.4, -15.9], "RPBE": [3.31, 3.31, -18.7, -12.7, -8.5], "log10_prefactor": 16.4}, {"step": "Rh* → Rh(s)", "values": "as above"}]}, "by_thermodynamics": {"about": "Each reactant's most favourable overall reaction by itself or with the film, whatever its rate, among the calculated solids and this network's gases, by rev-vdW-DF2's free energy at 300 °C.", "[RhCl(CO)2]2": {"reaction": "[RhCl(CO)2]2(g) → 2 Rh(s) + 2 C(s) + 2 CO2(g) + Cl2(g)", "electronic energy, and free energy at 200, 300 and 400 °C with each gas at 1 bar, in eV": {"rev-vdW-DF2": [-0.03, -0.9, -1.07, -1.24], "r²SCAN+rVV10": [0.23, -0.64, -0.81, -0.98], "optB88-vdW": [0.19, -0.68, -0.85, -1.02], "RPBE": [0.94, 0.07, -0.1, -0.27]}, "agreement": "The functionals agree on the sign at 300 °C, where they differ by up to 0.97 eV, or 137% of its mean size."}, "chd": {"reaction": "chd(g) → 4 C(s) + 2 CH4(g)", "electronic energy, and free energy at 200, 300 and 400 °C with each gas at 1 bar, in eV": {"rev-vdW-DF2": [-2.61, -3.19, -3.29, -3.38], "r²SCAN+rVV10": [-2.76, -3.33, -3.44, -3.53], "optB88-vdW": [-2.65, -3.22, -3.32, -3.42], "RPBE": [-2.14, -2.71, -2.81, -2.91]}, "agreement": "The functionals agree on the sign at 300 °C, where they differ by up to 0.63 eV, or 20% of its mean size."}}, "decomposition_in_the_gas": {"method": "Single points in Gaussian bases in our DFT code, on PBE0-D3(BJ) structures, for the single steps that a search with the learned potential OrbMol-v2 found likeliest. Saddles have transition-state theory's rates, and bonds that break without one a ceiling, from rejoining at every collision. The rates are for 10 Pa of the vapour in 100 Pa of N2, and are forward ones alone, so less is lost where the products rejoin. Surfaces, chains and routes of several steps aren't counted, and can be far faster. Against 5 measured rates of silanes' and aluminium alkyls' eliminations at high pressure, the rates were off by a mean factor of 18.1 in ωB97M-V, 19.8 in PBE0-D3(BJ) and 86.0 in r²SCAN-D4. As free-energy barriers, in ωB97M-V, 8 differences between them of over 0.2 eV (0.68 on average) were 29% off, and 100% had the right sign. So ωB97M-V missed our pass mark (tenfold, with differences under 50% off and 85% right in sign). No transition metal's rate was checked, nor the slowing at low pressure. These rates aren't in the simulation.", "[RhCl(CO)2]2": {"fastest_at_400_°C": "Rh2Cl2(CO)4 → Rh2Cl2(CO)3 + CO", "log10 of a ceiling on the calculated channels' forward rate per second at 200, 300 and 400 °C": {"ωB97M-V": [-3.2, 0.6, 3.3], "PBE0-D3(BJ)": [-6.4, -2.0, 1.1], "r²SCAN-D4": [-8.6, -3.8, -0.5], "ωB97M(2)": [-6.1, -1.8, 1.2]}, "notes_on_the_results": {"doubts": ["The splitting of Rh2Cl2(CO)4 isn't counted as decomposition. In ωB97M-V, under 0.1% of the formula units in 10 Pa are single RhCl(CO)2 at 100 °C, and 0.156% at 400 °C. The total lacks their reactions with each other, and the oligomers' own channels, but for a neutral ligand's loss."]}}, "chd": {"fastest_at_400_°C": "chd → cyclo[CH2CHCHCHCHCH] + H", "doubts": ["A molecule with a ring or a multiple bond often falls apart fastest by a shift of hydrogen, a retro-ene step or its ring's opening, which the total lacks."], "log10 of a ceiling on the calculated channels' forward rate per second at 200, 300 and 400 °C": {"ωB97M-V": [-17.9, -11.9, -7.6], "PBE0-D3(BJ)": [-15.8, -10.2, -6.2], "r²SCAN-D4": [-14.8, -9.3, -5.4], "ωB97M(2)": [-18.4, -12.3, -7.9], "CCSD(T)": [-18.5, -12.3, -8.0]}}}}, "simulated_growth": {"about": "Simulated every 25 °C. Growth is the metal's atoms a nm² in the last cycle, and counts from 0.15. It's unlimited, as in chemical vapour deposition, if it's over 30 or if a dose of the precursor by itself still deposits over a quarter as much after 200 to 1,900 s of it, on the shared steps, which lack any traps or routes that this cycle's add. That deposit may then still be changing, by tenfold or more. What one reactant deposits otherwise is named at about that share, and etching is a net loss of the metal. Such rates assume an endless supply of gas. Self-limited growth needn't be saturated, since the cycle may clear the residues that stop a reactant by itself. A window is where growth is self-limited, the metal's share of the deposit is within 9 at.% of the film's, the precursor doesn't go on depositing with its residues, and no foreign solid is named. One is named only if it's favoured at the end of every dose (in unlimited growth, of the precursor's), among the elements and the incomplete set of compounds, nearly all binary, that were calculated. The face also has to hold over one atom a nm² of each of its foreign elements, even if only in whole ligands, so a solid may be favoured within a window too. Of several, the one that gains most for each of its atoms is named, though another may be more stable. Where the cycles swing, and no solid passes that test in all of them, one that passes it in over half of them is named. All four functionals put every checked deposition from a halide, a carbonyl or RuO4 too far uphill, by about half of its enthalpy's mean size, so a lack of growth, or etching, may be false even where they agree.", "doubt": "The precursor's carbon has no sink in the model's main runs, so any that stays shuts the face, and limits the growth by assumption. A lack of deposition by the precursor alone, or a window's upper end, is therefore no sign that it's stable. In the other limit, if its carbon can also become graphite with no barrier, which may be too easy, the precursor alone first goes on depositing at 250 °C in rev-vdW-DF2. Only bare C atoms and chains become graphite, so any other fragments can jam the face, and delay that by over 100 K. RhCl3 (which is assumed to be as volatile as RhI3) leaves as fast as its vapour pressure in the model allows at 475 to 650 °C in rev-vdW-DF2; 550 to 650 °C in r²SCAN+rVV10; 525 to 650 °C in optB88-vdW. That rate is an upper bound, and the pressure can be several powers of ten off, so any etching, onset or end of growth there is unsure. At 200 °C in rev-vdW-DF2; 275 °C in r²SCAN+rVV10 the cycles don't settle, but swing, and their mean is given. Such swings need the model's uniform layer, and may not be real. Whether rev-vdW-DF2 has a window rests on which adsorbates are assumed to crowd each other.", "rev-vdW-DF2": {"outcomes": {"50 to 75 °C": "no growth of Rh", "100 to 125 °C": "self-limited growth", "150 °C": "self-limited growth, with solid C favoured", "175 to 200 °C": "no growth of Rh, with solid C favoured", "225 °C": "unlimited growth, with solid C favoured", "250 to 275 °C": "no growth of Rh, with solid C favoured", "300 to 450 °C": "unlimited growth, with solid C favoured", "475 to 500 °C": "no growth of Rh, with solid C favoured", "525 to 650 °C": "unlimited growth, with solid C favoured"}, "°C": [100, 150, 200, 250, 300, 350, 400], "Rh in a cycle": [0.18, 0.59, 0.034, 0.075, 0.17, 0.38, 0.71], "Rh from the precursor alone, with no sink for its carbon": [0.021, 0, 0.0092, 0.24, 3.5, 29, 220], "Rh from the precursor alone, if its residues can form solids, and its carbon graphite, with no barrier": [0.021, 0, 0.0092, 0.24, 3.5, 29, 220], "still_changing_in_the_last_cycle": "150 to 175, 225, 400 to 475 and 525 to 550 °C", "earlier_cycles_that_did_grow_where_the_last_doesn't,_if_ten_or_more": {"175 °C": 74, "250 °C": 16}, "where_the_layer_swings_from_cycle_to_cycle_so_that_the_last_ones'_mean_is_given": "200 °C", "C left in broken ligands by its first dose": [0, 0, 0, 0, 0, 0, 0], "at_75_°C_where_the_cycles_give_no_growth": {"left_on_each_nm2": {"CO*": 7.4, "H*": 0.99, "RhCl3*": 0.67, "Cl*": 0.55}, "most_limiting_step": "The face is still slowly filling with C and O, of which the doses remove less than they bring."}}, "r²SCAN+rVV10": {"outcomes": {"50 to 125 °C": "no growth of Rh", "150 to 175 °C": "self-limited growth", "200 °C": "no growth of Rh", "225 °C": "self-limited growth", "250 °C": "self-limited growth, with solid C favoured", "275 to 350 °C": "no growth of Rh, with solid C favoured", "375 to 525 °C": "unlimited growth, with solid C favoured", "550 °C": "no growth of Rh, with solid C favoured", "575 to 650 °C": "unlimited growth, with solid C favoured"}, "°C": [100, 150, 200, 250, 300, 350, 400], "Rh in a cycle": [0.0088, 0.75, 0.099, 0.18, 0.056, 0.12, 0.51], "Rh from the precursor alone, with no sink for its carbon": [0.019, 0, 0, 0.009, 0.17, 2.2, 15], "Rh from the precursor alone, if its residues can form solids, and its carbon graphite, with no barrier": [0.019, 0, 0, 0.009, 0.17, 2.2, 15], "still_changing_in_the_last_cycle": "200 to 250 and 550 °C", "earlier_cycles_that_did_grow_where_the_last_doesn't,_if_ten_or_more": {"125 °C": 16, "200 °C": 63}, "where_the_layer_swings_from_cycle_to_cycle_so_that_the_last_ones'_mean_is_given": "275 and 575 °C", "C left in broken ligands by its first dose": [0, 0, 0, 0, 0, 0, 0], "at_125_°C_where_the_cycles_give_no_growth": {"left_on_each_nm2": {"CO*": 9.6, "H*": 4.0, "Cl*": 1.2}}}, "optB88-vdW": {"outcomes": {"50 to 75 °C": "no growth of Rh", "100 °C": "self-limited growth", "125 to 150 °C": "self-limited growth, with solid C favoured", "175 to 225 °C": "no growth of Rh", "250 to 550 °C": "no growth of Rh, with solid C favoured", "575 to 650 °C": "unlimited growth, with solid C favoured"}, "°C": [100, 150, 200, 250, 300, 350, 400], "Rh in a cycle": [0.45, 0.38, 0.01, 0.13, 0.11, 0, 0], "Rh from the precursor alone, with no sink for its carbon": [0, 0, 0.006, 0.18, 2.6, 22, 160], "Rh from the precursor alone, if its residues can form solids, and its carbon graphite, with no barrier": [0, 0, 0.006, 0.18, 2.6, 22, 160], "still_changing_in_the_last_cycle": "150 °C", "earlier_cycles_that_did_grow_where_the_last_doesn't,_if_ten_or_more": {"250 °C": 44}, "C left in broken ligands by its first dose": [0, 0, 0, 0, 0, 0, 0], "at_75_°C_where_the_cycles_give_no_growth": {"left_on_each_nm2": {"CO*": 4.9, "RhCl3*": 1.2, "RhCl(CO)*": 0.36, "Cl*": 0.29}, "most_limiting_step": "RhCl* → Rh* + Cl*, in the dose and purge of chd. Its barrier on the bare face is 0.26 eV. Made ten times faster both ways, it raises the growth a few cycles later from 0.024 to 0.046, the most of 1 tried that pile up no residue. Over the last 20 of 200 more cycles the mean growth is 0.045 with that haste, and 0.022 without. It makes a bare adatom, which real growth may not need."}}, "RPBE": {"outcomes": {"50 to 125 °C": "no growth of Rh", "150 to 400 °C": "unlimited growth", "425 to 650 °C": "unlimited growth, with solid C favoured"}, "°C": [100, 150, 200, 250, 300, 350, 400], "Rh in a cycle": [0, 0.19, 6.5, 89, 540, 1700, 2200], "Rh from the precursor alone, with no sink for its carbon": [0.0086, 0.23, 6.5, 89, 540, 1700, 2500], "Rh from the precursor alone, if its residues can form solids, and its carbon graphite, with no barrier": [0.0086, 0.23, 6.5, 89, 540, 1700, 2500], "still_changing_in_the_last_cycle": "50 °C", "C left in broken ligands by its first dose": [0, 0, 0, 0, 0, 0, 0], "at_125_°C_where_the_cycles_give_no_growth": {"left_on_each_nm2": {"Cl*": 4.4, "RhCl3*": 1.1}, "most_limiting_step": "RhCl3* → RhCl3(g), in the dose and purge of chd. Its barrier on the bare face is 3.10 eV. Made ten times faster both ways, it raises the growth a few cycles later from 0.041 to 0.079, the most of 3 tried that pile up no residue. Over the last 20 of 200 more cycles the mean growth is 0.073 with that haste, and 0.041 without. The gas's vapour pressure may be what limits it."}}, "rev-vdW-DF2, if every adsorbate crowds every other": {"50 to 125 °C": "no growth of Rh", "150 °C": "no growth of Rh, with solid C favoured", "175 to 225 °C": "no growth of Rh", "250 to 275 °C": "unlimited growth", "300 to 650 °C": "unlimited growth, with solid C favoured"}, "rev-vdW-DF2, if a metal atom can join or leave the film with one halogen, as at a kink": {"50 to 75 °C": "no growth of Rh", "100 °C": "self-limited growth", "125 to 150 °C": "self-limited growth, with solid C favoured", "175 °C": "no growth of Rh, with solid C favoured", "200 °C": "self-limited growth, with solid C favoured", "225 to 275 °C": "no growth of Rh, with solid C favoured", "300 to 450 °C": "unlimited growth, with solid C favoured", "475 to 500 °C": "no growth of Rh, with solid C favoured", "525 to 650 °C": "unlimited growth, with solid C favoured"}}, "one_simulated_cycle": {"about": "Cycle 22 of rev-vdW-DF2's simulation at 125 °C, on each nm². Only the largest amounts are given.", "doses": [{"dose": "[RhCl(CO)2]2", "gases_given_off_less_taken_up": {"CO(g)": 1.5, "[RhCl(CO)2]2(g)": -0.5, "H2(g)": 0.0057}, "left_after_its_purge": {"CO*": 9.5, "Cl*": 1.2}}, {"dose": "chd", "gases_given_off_less_taken_up": {"chd(g)": -14000000, "C6H6(g)": 14000000, "H2(g)": 14000000, "cyclo[CH2CH2CH2CH2CHCH](g)": 63, "HCl(g)": 1.0, "CO(g)": 0.55}, "left_after_its_purge": {"CO*": 8.9, "Cl*": 0.19}}]}, "simulated_window_up_to_400_°C": {"rev-vdW-DF2": "100 to 125 °C", "r²SCAN+rVV10": "150 to 175 and 225 °C", "optB88-vdW": "100 °C", "RPBE": "none", "agreement": "The functionals disagree on whether there is one.", "rev-vdW-DF2, if every adsorbate crowds every other": "none", "rev-vdW-DF2, if a metal atom can join or leave the film with one halogen, as at a kink": "100 °C", "what the precursor's own deposition leaves of each window if its carbon can also become graphite with no barrier": {"rev-vdW-DF2": "100 to 125 °C", "r²SCAN+rVV10": "150 to 175 and 225 °C", "optB88-vdW": "100 °C"}, "solids_within_a_cycle": "At 125 °C rev-vdW-DF2 favours solid C after [RhCl(CO)2]2, by 0.12 eV an atom. The model keeps such atoms on top, for another dose to remove, so a real film may be less pure, or that solid.", "self-limited growth, without the window's other conditions": {"rev-vdW-DF2": "100 to 150 °C", "r²SCAN+rVV10": "150 to 175 and 225 to 250 °C", "optB88-vdW": "100 to 150 °C", "RPBE": "none"}}}